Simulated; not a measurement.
{"fragment": "CCHCCCH(C)O", "formula": "C6H2O", "face": "Ru(10-15)", "about": "Part of a network of reactions for the thermal atomic layer deposition of Ru on itself. The slab was cut from the crystal at rev-vdW-DF2's lattice (a = 2.711, c = 4.276 Å), and is 7.2 Å thick, with its lowest 50% of atoms held. It has narrow (0001) terraces, between steps of both close-packed sorts. In rev-vdW-DF2's tests of this slab with Cl, CO and an adatom, a finer k-mesh than the energies' moved an energy of adsorption by up to 0.01 eV (0.6%), a wider cell (where the site was the same) by 0.01 eV (0.6%), and more held layers by 0.13 eV (7.0%), where the percentages are of those energies' mean size.", "method": "Plane-wave PAW DFT. rev-vdW-DF2 made the structures and vibrations, from starts that learned potentials proposed, and r²SCAN+rVV10, optB88-vdW and RPBE are single points on those structures. optB88-vdW is close kin to rev-vdW-DF2, so their agreement shows little, and RPBE has no dispersion, so it binds large fragments too weakly. A star marks what is adsorbed. Each fragment is alone in its cell on a clean face, where a film that grows is crowded and rough. Energies are electronic, with no zero-point energy unless they say so. The slab is Ru80, with its lowest 40 atoms held, in a cell of 1.35 nm² by 22.5 Å, with a dipole correction. Its k-mesh is 2×2 shifted for structures and 3×3 for energies, which are extrapolated from a Gaussian smearing of 0.2 eV. Each energy had a search for lower electronic states. rev-vdW-DF2's also tested for a magnet, and the other methods have spin only where it found one. Free molecules and solids were relaxed in rev-vdW-DF2 too, in cells and meshes of their own, and each method has one cutoff for them and the slab. Atoms count as bonded within 1.22 times the sum of their covalent radii plus 0.1 Å, and hollows of different stacking aren't told apart. Wavenumbers are with the slab held still, so by the reduced mass the stretch of a bond to one of its atoms is too low, by up to about half where that atom is much the lighter.", "search": "The learned potential PET-MAD relaxed 112 starts, which were made by docking it at random sites. It then tried 96 changes to the lowest. Another learned potential relaxed 144 more starts. DFT relaxed 5 of the proposed structures.", "known_errors": ["Against 9 binding energies of H, O and small molecules on Ru, Rh and Ir, derived from measurements, the mean absolute error was 0.33 eV (29% of the mean size) in rev-vdW-DF2, 0.49 (43%) in r²SCAN+rVV10, 0.33 (29%) in optB88-vdW and 0.29 (25%) in RPBE. In rev-vdW-DF2, all of them were too strong. RPBE's error is mostly that of NH₃ and two alkanes, which it binds too weakly or not at all. In rev-vdW-DF2, 7 differences between them of over 0.2 eV (0.61 on average) were 25% off, and 100% had the right sign. So rev-vdW-DF2 missed our pass mark (0.2 eV and 25%, with differences under 50% off and 85% right in sign). Trends between faces are barely tested. No measured case had a halogen, a precursor or a large ligand, or was on Mo or a compound.", "A random 75 early fragments were searched again, about three times as hard and from another seed. In rev-vdW-DF2 that found a state over 0.1 eV lower (3% of a mean formation energy) in 6 of them, by at most 0.8 eV. The larger ones among them had had about 50 to 65 starts on PET-MAD, where later ones have 112."], "first_starts_that_became_something_else_on_PET-MAD": {"CCHCCC(C)O* + H*": 9, "CCHCCCHO* + C*": 5, "CCHCCCHCO*": 3, "CCHCCCCHO*": 3, "others": 14}, "formation_energy_eV": {"reaction": "6 CH4(g) + H2O(g) → CCHCCCH(C)O* + 12 H2(g)", "rev-vdW-DF2": 6.64, "r²SCAN+rVV10": 7.34, "optB88-vdW": 6.96, "RPBE": 9.43, "range": "2.79 eV, 37% of their mean size (0.70 eV without RPBE)", "signs": "agree"}, "in_rev-vdW-DF2": {"bonded": "C to 3 Ru (×2); C to 1 Ru; C to 2 Ru (×2); O to 2 Ru", "bonds_to_the_slab_Å": {"C1–Ru(s)": [2.0, 2.07, 2.25], "C2–Ru(s)": [2.18], "C4–Ru(s)": [2.11, 2.24], "C5–Ru(s)": [2.09, 2.16], "C8–Ru(s)": [1.97, 2.01, 2.1], "O9–Ru(s)": [2.09, 2.11]}, "own_bonds_Å": {"C1–C2": 1.45, "C2–H3": 1.13, "C2–C4": 1.48, "C4–C5": 1.45, "C5–C6": 1.55, "C6–H7": 1.1, "C6–C8": 1.5, "C6–O9": 1.46}, "bader_charge_e": -2.05, "bader_charges_e": {"C1": -0.51, "C2": -0.12, "H3": 0.04, "C4": -0.26, "C5": -0.29, "C6": 0.48, "H7": 0.06, "C8": -0.49, "O9": -0.95}, "work_function_eV": {"clean": 4.87, "with_it": 4.84}, "d_band_centre_of_the_bonded_atoms_when_clean_eV": -1.44, "largest_move_of_a_slab_atom_Å": 0.19, "wavenumbers_cm-1": "220 239 308 331 351 363 391 415 438 465 489 513 548 642 686 814 828 856 929 1047 1077 1128 1134 1190 1221 2641 2921", "poses_and_their_eV_above_it_on_the_structures_mesh": [["C to 3 Ru (×2); C to 1 Ru; C to 2 Ru (×2); O to 2 Ru", 0.0], ["C to 4 Ru; C to 1 Ru; C to 2 Ru (×2); C to 3 Ru; O to 2 Ru", 0.11], ["C to 4 Ru (×2); C to 1 Ru; C to 3 Ru; C to 2 Ru; O to 1 Ru", 0.39], ["C to 4 Ru (×2); C to 1 Ru; C to 2 Ru (×2); O to 1 Ru", 0.43], ["C to 3 Ru; C to 1 Ru; C to 2 Ru (×2); C to 4 Ru; O to 1 Ru", 0.44]], "structure_Å": "C1 0.00 0.00 0.33; C2 -1.12 -0.84 0.69; H3 -2.05 -0.38 1.13; C4 -1.12 -2.31 0.49; C5 -0.06 -3.29 0.57; C6 -0.11 -4.73 1.16; H7 -0.59 -4.89 2.14; C8 -0.73 -5.42 -0.02; O9 1.30 -5.10 1.23; Ru(s) -0.72 -1.22 -1.42; Ru(s) 1.16 1.67 -0.08; Ru(s) 1.66 -1.01 -0.14; Ru(s) -2.83 -2.84 -0.63; Ru(s) -0.40 -3.93 -1.47; Ru(s) 1.91 -3.55 -0.07; Ru(s) -0.10 -6.69 -1.44; Ru(s) -2.59 -5.57 -0.64; Ru(s) 2.20 -6.48 -0.06"}, "run_times": ["a search for a fragment's poses with the learned potential PET-MAD (89 atoms): 744 s on 16 vCPUs (AMD EPYC).", "relaxations with a learned potential, and not DFT (89 atoms): 28 s on one shared H100.", "rev-vdW-DF2 relaxation of a slab, 6 runs (80 to 89 atoms): 45 to 403 s each on 16 vCPUs (AMD EPYC, Intel Xeon).", "rev-vdW-DF2 single point on a slab, with a search for lower electronic states, 3 runs (80 to 89 atoms): 29 to 557 s each on 16 vCPUs (AMD EPYC).", "r²SCAN+rVV10 single point on a slab, with a search for lower electronic states, 2 runs (80 to 89 atoms): 156 to 225 s each on 16 vCPUs (AMD EPYC).", "optB88-vdW single point on a slab, with a search for lower electronic states, 2 runs (80 to 89 atoms): 54 to 62 s each on 16 vCPUs (AMD EPYC).", "RPBE single point on a slab, with a search for lower electronic states, 2 runs (80 to 89 atoms): 37 to 193 s each on 16 vCPUs (AMD EPYC, Intel Xeon).", "rev-vdW-DF2 force constants of an adsorbate by finite differences in the DFT code, 2 runs (89 atoms): 773 to 1,074 s each on 16 vCPUs (AMD EPYC, Intel Xeon)."]}